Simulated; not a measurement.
{"formula": "Sr3Pd2Bi3", "space_group": "Cmcm", "property": "plasma frequency and Fermi velocity", "method": {"name": "r²SCAN+rVV10", "program": "The DFT code and BoltzTraP2 26.3.1", "known_error": "In our tests on 28 metals, its plasma frequencies missed the measured ones by 13% in the median and were mostly too high, most of all in the magnets Fe and FeSn, at 1.7 and 2.6 times the measured."}, "notes": ["BoltzTraP2 interpolated the bands from 238 irreducible k-points. The sums over the Fermi surface are at 300 K, without spin–orbit coupling. The plasma frequency is Drude's, unscreened. All electrons are taken to have one mean free path λ, which isn't calculated. Correlations that make electrons heavier are left out."], "structure": {"cell": {"a": 4.805, "b": 11.705, "c": 16.222}, "sites": [["Sr", "4c", 0, 0.1344, 0.25], ["Sr", "8f", 0, 0.4134, 0.1094], ["Pd", "8f", 0, 0.2984, 0.6021], ["Bi", "4c", 0, 0.8356, 0.25], ["Bi", "8f", 0, 0.1283, 0.0346]], "relaxed_in": "r²SCAN+rVV10", "starting_structure": "a calculated one from the Alexandria database"}, "values": {"plasma_frequency_eV": 2.42, "rms_fermi_velocity_1e5_m_per_s": 4.45, "resistivity_times_mean_free_path_1e-16_ohm_m2": 39.8, "lowest_plasma_frequency_eV": 1.92, "highest_plasma_frequency_eV": 3.03, "resistivity_times_mean_free_path_along_best_axis_1e-16_ohm_m2": 27.4, "resistivity_times_mean_free_path_along_worst_axis_1e-16_ohm_m2": 57.6}, "ground_state": {"method": "r²SCAN+rVV10", "program": "dft", "energy_above_hull_meV_per_atom": 7, "magnetic_order": "none"}, "notes_on_the_results": {"notes": ["The plasma frequency is 3.03 eV along a, 2.17 along b and 1.92 along c, with a root mean square of 2.42. On their own k-mesh, these sums have 0.32 states per eV and atom at the Fermi level.", "The resistivity times λ is 27.4 × 10⁻¹⁶ Ω m² along a, 46.6 along b and 57.6 along c, with a harmonic mean of 39.8."]}, "run_times": {"this_property": ["r²SCAN+rVV10 single point with band energies, 5 runs (16 atoms, 120 k-points): from 17 s (bands at 42 k-points) to 75 s (bands at 320 k-points) on 16 vCPUs (AMD EPYC), summing to 3.9 min.", "BoltzTraP2, band interpolation and Boltzmann transport, 3 runs (16 atoms): from 3 s (7 bands, 42 irreducible k-points) to 4 s (8 bands, 238 irreducible k-points) on 4 vCPUs (Intel Xeon), summing to 11 s.", "Together these used 63 vCPU-minutes."]}}